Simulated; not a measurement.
{"reaction": "B(tBu)Cl2 → BCl2 + tBu", "what": "Loss of tBu from (tert-butyl)dichloroborane as a radical, in the gas", "ligands": {"tBu": "tert-butyl"}, "about": "Each species is calculated as one uncharged molecule in vacuum, in its lowest form found, whatever its form in a real solid, liquid or vapour. Molecules are chosen to fill series, and some have never been made.", "series": ["Loss of tBu from M(tBu)Cl2 as a radical, in the gas", "Loss of X from BCl2X as a radical, in the gas", "Loss of tBu from B(tBu)Z2 as a radical, in the gas"], "method": {"program": "The DFT code, in Gaussian basis sets, with all electrons and scalar relativity (X2C).", "structures": "Shapes, conformers and spins were searched with the learned potential OrbMol-v2. The lowest few of each spin were then relaxed in PBE0-D3(BJ), which also gave the harmonic vibrations. That used x2c-TZVPPall on C and H, and the energies' basis on other atoms.", "energies": "Single points on those structures, each with a search for lower electronic states, in x2c-TZVPPall (quadruple zeta from K on) with added diffuse functions, and with no counterpoise correction. Open shells are unrestricted, and so is a singlet where that lowers it. Each species has the spin that is lowest in ωB97M-V, which is the main method. ωB97M(2) is a double hybrid.", "CCSD(T)": "On restricted Hartree–Fock orbitals, in x2c-TZVPPall, plus MP2's change on going to x2c-QZVPPall with added diffuse functions. Hf to Hg instead have cc-pwCVTZ-PP and cc-pwCVQZ-PP, with core potentials. The valence is correlated, with any shells just under it, and the rest is frozen. It isn't extrapolated to a complete basis.", "thermal_terms": "An ideal gas at 1 bar, of rigid rotors with PBE0-D3(BJ)'s unscaled harmonic vibrations. The entropy of modes under about 100 cm⁻¹ is damped by Grimme's formula. Only one conformer counts, so entropies and free energies of floppy molecules are rough. All the methods share these terms, and the spin–orbit shift.", "charges_and_bond_orders": "Intrinsic charges and spin populations come from the DFT code's own form of intrinsic atomic orbitals, and bond orders are Wiberg–Mayer indices in similar orbitals.", "spin_orbit_coupling": "Only degenerate radicals' first-order lowering is counted, from their PBE0 orbitals, or for a free atom from the DFT code's built-in PBE atom."}, "check_against_measurements": "This reaction counts as unchecked, as the check had too few cases like it. On 36 measured main-group bond enthalpies (nearly all to H, halogens or alkyls, and none of them to Ga or In), ωB97M-V is off by a mean of 10 kJ/mol (3.1%), and passes the marks that were set beforehand.", "check_of_the_search": "Of 139 random reactions that were searched again, with 2.5 times the effort and other random starts, 0 of 263 species and 2 of 32 saddles came out over 4 kJ/mol lower. The largest fall in a barrier was 41 kJ/mol (13%). The reaction enthalpies moved by a mean of 0.1 kJ/mol (0.04%). That leaves out 1 whose repeat hadn't ended.", "products_less_reactants": {"enthalpy_at_298_K_kJ_per_mol": {"ωB97M-V": 410.1, "PBE0-D3(BJ)": 380.9, "r²SCAN-D4": 358.6, "ωB97M(2)": 412.7, "CCSD(T)": 405.9}, "agreement": "The 5 values agree on its sign. They span 54 kJ/mol, or 13% of ωB97M-V's.", "its_parts_kJ_per_mol": {"ωB97M-V electronic energy": 424.8, "spin–orbit shift": 0.0, "PBE0-D3(BJ) zero-point energy": -18.8, "heating to 298 K": 4.1}, "PBE0-D3(BJ)_entropy_at_298_K_J_per_mol_K": 192, "ωB97M-V_Gibbs_energy_at_1_bar_kJ_per_mol": {"298 K": 353, "500 K": 313, "700 K": 275}, "D3(BJ)_dispersion's_part_of_PBE0's_value_kJ_per_mol": 15.9}, "the_broken_bond_in_PBE0-D3(BJ)": {"ligand": "tBu", "distances_Å": {"B–C": 1.572}, "bond_order": 0.95, "relaxed_force_constant_N_per_m": 352, "ligand's_intrinsic_charge_e": -0.08, "ligand's_Bader_charge_e": -0.57, "electronic_energy_to_part_the_unrelaxed_fragments_kJ_per_mol": 445, "their_relaxation_afterwards_kJ_per_mol": {"the rest": -8, "the ligand": -42}}, "ceilings_on_the_rate": {"method": "A rough ceiling, as no path was searched: the equilibrium constant, times the rate at which the two products would rejoin if every collision of hard spheres 5 Å across did so, and at most kT/h. A barrier to rejoining, a change of spin or the need to line up makes the real rate lower, perhaps by powers of ten. It's the forward rate alone, in the high-pressure limit, so a small molecule at a reactor's pressure can be far slower, and a surface far faster. The rates aren't checked against measurements, and an error of 10 kJ/mol changes one 8-fold at 300 °C. The methods share their entropies, whose error can be tenfold too, and isn't in the spread.", "200 °C": {"log10_of_the_rate_per_s": {"ωB97M-V": -25.4, "PBE0-D3(BJ)": -22.1, "r²SCAN-D4": -19.7, "ωB97M(2)": -25.6, "CCSD(T)": -24.9}, "spread_across_methods_in_powers_of_ten": 6.0, "in_ωB97M-V": {"set_by": "the products' parting", "ΔH_kJ_per_mol": 409, "log10_of_the_prefactor_of_exp(−ΔH/RT)_per_s": 19.8}}, "300 °C": {"log10_of_the_rate_per_s": {"ωB97M-V": -17.5, "PBE0-D3(BJ)": -14.8, "r²SCAN-D4": -12.8, "ωB97M(2)": -17.7, "CCSD(T)": -17.1}, "spread_across_methods_in_powers_of_ten": 4.9, "in_ωB97M-V": {"set_by": "the products' parting", "ΔH_kJ_per_mol": 408, "log10_of_the_prefactor_of_exp(−ΔH/RT)_per_s": 19.7}}, "400 °C": {"log10_of_the_rate_per_s": {"ωB97M-V": -12.0, "PBE0-D3(BJ)": -9.7, "r²SCAN-D4": -8.0, "ωB97M(2)": -12.2, "CCSD(T)": -11.7}, "spread_across_methods_in_powers_of_ten": 4.2, "in_ωB97M-V": {"set_by": "the products' parting", "ΔH_kJ_per_mol": 407, "log10_of_the_prefactor_of_exp(−ΔH/RT)_per_s": 19.6}}}, "species": [{"species": "B(tBu)Cl2", "name": "(tert-butyl)dichloroborane", "formula": "C4H9BCl2", "spin": "singlet", "starts_relaxed": {"by the learned potential": 24, "by DFT, until clearly higher": 2}, "in_PBE0-D3(BJ)": {"bonds_to_the_centre": [{"ligand": "tBu", "count": 1, "distances_Å": {"B–C": 1.572}, "bond_order": 0.95, "relaxed_force_constant_N_per_m": 352, "ligand's_intrinsic_charge_e": -0.08}, {"ligand": "Cl", "count": 2, "distances_Å": {"B–Cl": 1.753}, "bond_order": 1.22, "relaxed_force_constant_N_per_m": 328, "ligand's_intrinsic_charge_e": -0.07}], "angles_degrees": {"C–B–Cl": [122], "Cl–B–Cl": [116]}, "centre's_charge_e": {"intrinsic": 0.22, "Bader": 1.99}, "dipole_moment_D": 1.48, "highest_filled_level_eV": -8.48, "orbital_gap_eV": 7.22, "zero_point_energy_kJ_per_mol": 336.7, "entropy_at_298_K_J_per_mol_K": 391, "strongest_harmonic_infrared_bands_[cm⁻¹,km/mol]": [[942, 279], [977, 108], [3035, 39], [3110, 62], [3134, 39]], "atoms_Å": "B 0.000 0.000 0.000; C 1.361 -1.867 -1.142; C 0.762 -0.468 -1.293; C 1.857 0.511 -1.714; C -0.324 -0.505 -2.388; H 0.603 -2.608 -0.890; H 2.126 -1.892 -0.363; H 1.831 -2.169 -2.082; H 2.642 0.583 -0.957; H 1.463 1.513 -1.883; H 2.321 0.168 -2.643; H 0.130 -0.825 -3.330; H -1.121 -1.210 -2.144; H -0.771 0.479 -2.549; Cl -0.799 -1.143 1.062; Cl -0.183 1.697 0.399"}}, {"species": "BCl2", "name": "boron dichloride", "formula": "BCl2", "spin": "doublet", "⟨S²⟩_in_ωB97M-V": 0.752, "starts_relaxed": {"by the learned potential": 8, "by DFT, until clearly higher": 3}, "in_PBE0-D3(BJ)": {"bonds_to_the_centre": [{"ligand": "Cl", "count": 2, "distances_Å": {"B–Cl": 1.719}, "bond_order": 1.35, "relaxed_force_constant_N_per_m": 373, "ligand's_intrinsic_charge_e": -0.01}], "angles_degrees": {"Cl–B–Cl": [125]}, "centre's_charge_e": {"intrinsic": 0.02, "Bader": 1.42}, "centre's_intrinsic_spin_population": 0.88, "dipole_moment_D": 0.28, "highest_filled_level_eV": -6.45, "orbital_gap_eV": 4.4, "zero_point_energy_kJ_per_mol": 11.9, "entropy_at_298_K_J_per_mol_K": 270, "strongest_harmonic_infrared_bands_[cm⁻¹,km/mol]": [[282, 1], [703, 19], [1008, 388]], "atoms_Å": "B 0.000 0.000 0.000; Cl -1.614 -0.338 0.486; Cl 0.955 -0.980 -1.041"}}, {"species": "tBu", "name": "tert-butyl radical", "formula": "C4H9", "smiles": "C[C](C)C", "spin": "doublet", "⟨S²⟩_in_ωB97M-V": 0.754}], "run_times": ["search over shapes, conformers and spins, with the learned potential OrbMol-v2, 3 runs (3 to 16 atoms): 9 to 45 s each on 4 vCPUs (AMD EPYC, Intel Xeon).", "PBE0-D3(BJ) relaxations and vibrations, in the DFT code (16 atoms): 140 s on 8 vCPUs (AMD EPYC).", "single points in four functionals, with PBE0's charges and bond orders, in the DFT code (16 atoms): 80 s on 8 vCPUs (AMD EPYC).", "PBE0-D3(BJ) relaxations and vibrations, in the DFT code, 2 runs (3 to 13 atoms): 42 to 58 s each on 4 vCPUs (AMD EPYC, Intel Xeon).", "single points in four functionals, with PBE0's charges and bond orders, in the DFT code, 2 runs (3 to 13 atoms): 13 to 39 s each on 4 vCPUs (AMD EPYC).", "CCSD(T) in a triple-zeta basis, and MP2 in a quadruple-zeta one, in the DFT code (16 atoms): 163 s on 16 vCPUs (AMD EPYC).", "CCSD(T) in a triple-zeta basis, and MP2 in a quadruple-zeta one, in the DFT code (3 atoms): 8 s on 4 vCPUs (AMD EPYC).", "CCSD(T) in a triple-zeta basis, and MP2 in a quadruple-zeta one, in the DFT code (13 atoms): 83 s on 8 vCPUs (AMD EPYC).", "PBE0-D3(BJ) single points of the two unrelaxed fragments, in the DFT code (3 atoms): 9 s on 4 vCPUs (AMD EPYC)."]}